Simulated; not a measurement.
{"formula": "YSc2Al", "space_group": "P4/mmm", "property": "electric field gradients and quadrupole couplings", "method": {"name": "r²SCAN", "program": "dft", "known_error": "In our tests on 74 crystals, none a known magnet or with a U, 83 quadrupole couplings lay typically 10% from the measured ones, but small ones can be far off, and in four salts with nearly degenerate d orbitals Fe's Mössbauer splittings were mostly 1.6 to 3 times too large."}, "notes": ["The gradients are for atoms at rest. Vzz is the tensor's principal value of largest size. A coupling is the size of eQVzz/h, for the isotope's tabulated quadrupole moment Q (Stone, IAEA, INDC(NDS)-0833, 2021).", "The gradients are those of the magnetic state, whose order, uneven filling of the orbitals or slight distortion can give a site a gradient or an asymmetry that the structure's symmetry forbids. Where it makes a site's atoms differ, the largest is given. An NQR line leaves out the hyperfine field of that order, which would split it."], "caution": "Some of these results are doubtful; see the notes after them.", "values": {"sites": {"Y": {"Vzz_1e21_V_per_m2": 4.62, "asymmetry": 0.0}, "Sc": {"Vzz_1e21_V_per_m2": 0.66, "asymmetry": 0.35, "isotope": "45Sc", "quadrupole_coupling_size_MHz": 3.53, "highest_NQR_line_MHz": 0.747}, "Al": {"Vzz_1e21_V_per_m2": 0.41, "asymmetry": 0.0, "Vzz_axis": "along c", "isotope": "27Al", "quadrupole_coupling_size_MHz": 1.46, "highest_NQR_line_MHz": 0.437}}}, "structure": {"cell": {"a": 4.551, "c": 4.582}, "sites": [["Y", "1a", 0, 0, 0], ["Sc", "2e", 0, 0.5, 0.5], ["Al", "1c", 0.5, 0.5, 0]], "relaxed_in": "r²SCAN", "starting_structure": "a calculated one from the Alexandria database"}, "ground_state": {"method": "r²SCAN", "program": "dft", "energy_above_hull_meV_per_atom": 65, "magnetic_order": "ferromagnetic"}, "notes_on_the_results": {"notes": ["By Löwdin's projections, Al's p orbital along the axis of Vzz holds 0.94 electrons, and the two across it 0.93 each on average. These counts move charge from anions to cations, so they compare only between sites with like neighbours, and to about 0.03 electron. In our tests an imbalance of under 0.2 electron followed the gradient poorly.", "At Y and Sc, a coarser mesh of k-points may change the gradient by up to a quarter, or by 0.04 × 10²¹ V/m² where it is small.", "The remaining notes are on the crystal's structure and ground state.", "Another structure of this formula, one from Alexandria in space group Immm, lies 18 meV per atom below the crystal.", "DFT often gives a metal weak moments that the real one lacks, so this one's may not be real."]}, "run_times": {"this_property": ["r²SCAN single point with electric field gradients, 2 runs (4 atoms, spin-polarised): 23 s (4,056 k-points) and 63 s (10,830 k-points) on 16 vCPUs (Intel Xeon).", "r²SCAN single point (4 atoms, 2,304 k-points, spin-polarised): 1.8 min on 4 vCPUs (Intel Xeon).", "Together these used 30 vCPU-minutes."]}}